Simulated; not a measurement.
{"formula": "Pd4Cu3As2", "space_group": "P-3m1", "property": "electric field gradients and quadrupole couplings", "method": {"name": "r²SCAN", "program": "dft", "known_error": "In our tests on 74 crystals, 83 quadrupole couplings of various elements lay typically 10% from the measured ones, and within 25% four times in five, though small ones can be far off."}, "caution": "Some of these results are doubtful; see the notes after them.", "structure": {"cell": {"a": 4.234, "c": 8.172}, "sites": [["Pd", "2c", 0, 0, 0.3316], ["Pd", "2d", "1/3", "2/3", 0.128], ["Cu", "1a", 0, 0, 0], ["Cu", "2d", "1/3", "2/3", 0.4863], ["As", "2d", "1/3", "2/3", 0.7916]], "relaxed_in": "r²SCAN", "starting_structure": "a calculated one from the Alexandria database"}, "values": {"sites": null}, "ground_state": {"method": "r²SCAN", "program": "dft", "energy_above_hull_meV_per_atom": 76, "magnetic_order": "none"}, "notes_on_the_results": {"notes": ["The gradients are for atoms at rest. Vzz is the tensor's principal value of largest size, in 10²¹ V/m², and η its asymmetry. C_Q is the size of eQVzz/h, for ⁶³Cu, which has spin 3/2 and Q = −220 mb (Stone, IAEA, INDC(NDS)-0833, 2021). A site's number counts its element's sites in the structure's order. None is given as a value, since a gradient at Cu didn't settle.", "The gradient at Cu1 didn't settle, since its Vzz of about −0.18 changes by 0.06 on a coarser mesh of k-points.", "At Cu2, Vzz = +3.82 along c (towards a neighbouring As) and η = 0.00, so ⁶³Cu has C_Q = 20.3 MHz and its NQR line at 10.2 MHz.", "By Löwdin's projections, Cu2's d orbitals hold 9.78 electrons, and dxy + dx²−y² − (dxz + dyz)/2 − dz² is +0.04, with z along the axis of Vzz. These counts move charge from anions to cations, so they compare only between sites with like neighbours, and to about 0.03 electron. A positive imbalance makes Vzz more positive, but uneven p orbitals, which aren't counted, often outweigh it.", "Vzz at other sites: Pd1 −6.39, Pd2 −0.24, As +5.24. Vzz at Pd is unsure, since it's what is left of large parts that cancel, on which our codes have disagreed.", "At another element's site that isn't called unsure, a coarser mesh of k-points may change the gradient by up to a quarter, or by 0.04 × 10²¹ V/m² where it is small.", "The remaining notes are on the crystal's structure and ground state.", "The crystal's relaxation began in space group C2/m with 9 atoms in the primitive cell, and ended within 0.03 Å of the higher symmetry of space group P-3m1."]}, "run_times": {"this_property": ["r²SCAN single point with electric field gradients, 2 runs (9 atoms): 33 s (1,575 k-points) and 89 s (3,249 k-points) on 16 vCPUs.", "r²SCAN single point (9 atoms, 720 k-points): 18 s on 16 vCPUs (AMD EPYC).", "Together these used 37 vCPU-minutes."]}}